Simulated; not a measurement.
{"formula": "UO3", "space_group": "Pm-3m", "property": "point defect", "of": {"defect": "O vacancy"}, "method": {"name": "HSE06 supercell at one k-point, with the atoms held where r²SCAN left them after a search in PBEsol, and corrected for its size", "program": "VASP 6.6.1, with our DFT code for the band gap and the permittivities, and pydefect 0.10.1 for the correction", "known_error": "Seven anion vacancies' levels were 0.5 eV from measured ones on average."}, "notes": ["Charges from +2 to 0 were calculated, in a supercell of 48 atoms whose images lie 10.1 Å apart. There, at one mean-value k-point, away from Γ, VASP relaxed six defect structures with PBEsol, and then, with r²SCAN, the best at each charge that the defect held. A relaxation stops, often at its first step in the second functional, once it is predicted to gain under 4 meV more in the first or 8 meV in the second, and that gain is counted. One that runs out of steps may have up to 50 meV left. The size correction (after Kumagai and Oba) uses a static permittivity of 23.", "The remaining notes are on the crystal's structure and ground state.", "A real form can lie above another if it is made at high pressure or temperature. DFT can also misrank two forms, as r²SCAN puts rutile above anatase, and hcp Co above bcc.", "Where empty 5f levels set the gap, that in r²SCAN can be far narrower than a hybrid functional's, and we haven't tested it against measurement.", "With spin–orbit coupling a gap in r²SCAN is usually too narrow, so it needn't be nearer the real one than the gap without."], "caution": "Some of these results are doubtful; see the notes after them.", "values": {"host_band_gap_eV": 3.24, "stable_charges": null, "transition_levels": [{"charges": "+2/+1", "above_valence_band_eV": null, "below_conduction_band_eV": null}, {"charges": "+1/0", "above_valence_band_eV": null, "below_conduction_band_eV": null}]}, "structure": {"cell": {"a": 4.14}, "sites": [["U", "1a", 0, 0, 0], ["O", "3d", 0.5, 0, 0]], "relaxed_in": "r²SCAN", "starting_structure": "a measured one from the Crystallography Open Database"}, "ground_state": {"method": "r²SCAN", "program": "our DFT code", "energy_above_hull_meV_per_atom": 19, "magnetic_order": "none"}, "notes_on_the_results": {"notes": ["The perfect crystal gains by a distortion that a defect or a carrier set off in another calculation, so it is probably unstable at 0 K, and these numbers are for the undistorted form.", "VASP then ran HSE06 on three of the defect's structures and on the perfect cell, with the atoms held. Those are the states that were stable in r²SCAN or might become so, and the hybrid hasn't tested any other charge. The valence-band top is the perfect cell's highest level, moved by r²SCAN's step from its k-point to the true top, and the gap of 3.2 eV is HSE06's by our DFT code. These values leave out spin–orbit coupling, which narrows the ground state's gap by 0.84 eV.", "At a charge of +2 it was run only without spin, and against the next charge, which has spin, HSE06 puts it over 1 eV higher than r²SCAN does. So a lower state there, or another stable charge, may have been missed, and its levels aren't settled.", "As the Fermi level rises through the gap, the defect's charge seems to go from +2 to +1, then 0. (+2/+1) isn't settled, and came out 0.76 eV above the valence-band top and 2.48 eV below the conduction-band bottom. (+1/0) isn't settled: at a charge of 0, a further electron may well be held like the one before it, but this method can't show by how much. It isn't known whether the defect can turn negative.", "Counting from the valence-band top, the study from r²SCAN's energies, in the same gap, has (+2/+1) at 1.89 eV; (+1/0) at 2.60 eV.", "At a charge of +2, its 2 nearest U (at first 2.07 Å away) move about 0.1 Å outwards. At a charge of +1, with one unpaired electron and 90% of the atoms' spin on one U, its 2 nearest U (at first 2.07 Å away) move about 0.1 Å outwards.", "At a charge of +1, HSE06 leaves a force of 1.0 eV/Å, net of any in the perfect cell, on an atom, so that state might gain up to some tenths of an eV by relaxing.", "Much of the conduction-band bottom lies on U, whose 5f levels r²SCAN misplaces, so the defect's levels are less sure than usual.", "These further numbers aren't settled. By HSE06's own states, at +2, +1 and 0, (+1/0) lies 0.11 eV inside the conduction band.", "HSE06 often makes so wide a gap too narrow, by a few tenths of an eV or, in the widest, by over 2 eV, so levels may lie further from one edge or both than is given, and one just inside the true gap may be missed.", "The remaining notes are on the crystal's structure and ground state.", "The crystal lies 19 meV per atom above another structure of this formula, one from our own calculations in space group I4/mmm."]}, "run_times": {"this_property": ["Our DFT code, r²SCAN single point (4 atoms, 128 k-points): 2 s on 4 vCPUs (AMD EPYC).", "Our DFT code, HSE06 single point (4 atoms, 128 k-points): 5 s on 16 vCPUs (Intel Xeon).", "Our DFT code, r²SCAN single point with band energies (4 atoms, 256 k-points, bands at 4 k-points): 6 s on 4 vCPUs (Intel Xeon).", "Our DFT code, r²SCAN DFPT Γ-point phonons, permittivity and Born charges with their ground state (4 atoms, 256 k-points, 256-point k-mesh for the field's response in a reduced basis, 800-point k-mesh for the sum of the electric susceptibility): 91 s on 4 vCPUs (Intel Xeon).", "pydefect, finite-size charge corrections, 7 runs: 2 to 4 s each on 4 vCPUs, summing to 18 s.", "Its runs, timed or not, include those on the perfect crystal, and the semilocal search for the defect's structures."]}}